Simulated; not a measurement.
{"formula": "Cr2CoIr", "space_group": "I4/mmm", "property": "magnetocrystalline anisotropy and orbital moments", "method": {"name": "r²SCAN with spin–orbit coupling, in the projected form, by second variation, summed by tetrahedra", "program": "dft", "known_error": "On 20 ferromagnetic metals in our tests, given their measured structures and orders, it had the measured easy direction for 16 and the anisotropy constant within a factor of two for 10, but another order can reverse its sign. r²SCAN has no unique form for spins that can tilt. On 60 random magnets with small cells, in the DFT code but with smearing, older PAW data and coarser k-meshes, the spin–orbit part in its multicollinear form, which we trust less, differed from the projected form's by a median of 21%, and had the other sign for 6. In the projected form, second variation came within 10% of self-consistent runs for 56 of the 58 of those that had both."}, "notes": ["With so heavy an element, second variation can be a third off a self-consistent result.", "The anisotropy is for 0 K, and includes the dipolar energy. We haven't tested the orbital moments against measurements.", "The remaining notes are on the crystal's structure and ground state.", "r²SCAN puts the magnetic metals Cr, Fe and Co too low in energy beside many of their compounds, so one that has been made can seem unstable, most of all where that element is among its competing phases.", "r²SCAN can give a metal moments that are too large, or that the real one lacks, and can choose the wrong order.", "r²SCAN's large moments on Cr made several metals' volumes over 5% too large in our tests."], "caution": "The crystal's structure or ground state is in some doubt; see the notes after the results.", "values": {"anisotropy_constant_MJ_per_m3": 2.22, "anisotropy_energy_meV_per_magnetic_atom": 0.24, "easy_axis": "a", "hard_axis": "c", "direction_is_clear_of_the_k_point_error": true, "orbital_moments_μB": {"spins along a": {"Cr": 0.022, "Co": 0.071, "Ir": 0.051}, "spins along b": {"Cr": 0.021, "Co": 0.054, "Ir": 0.018}}}, "structure": {"cell": {"a": 3.652, "c": 7.689}, "sites": [["Cr", "4d", 0, 0.5, 0.25], ["Co", "2a", 0, 0, 0], ["Ir", "2b", 0, 0, 0.5]], "relaxed_in": "r²SCAN", "starting_structure": "a calculated one from the Alexandria database"}, "ground_state": {"method": "r²SCAN", "program": "dft", "energy_above_hull_meV_per_atom": 102, "magnetic_order": "antiferromagnetic"}, "notes_on_the_results": {"notes": ["In the calculated order, spins are opposed in all of the Cr–Cr pairs at 2.58 Å and in half of the Co–Cr pairs at 2.65 Å. The real crystal's pattern can be another.", "Spin–orbit coupling is added to the collinear state by second variation. In r²SCAN the spin moments within atomic spheres are Cr ±2.64, Co ±1.47, Ir ±0.15 μB. The magnetic atoms are taken to be those of Cr and Co.", "The easiest direction is a. Spins along b cost 0.237 meV per magnetic atom more, and along c, the hardest, 1.003. The barrier between the first two is K = 2.22 MJ/m³, to within about 0.15 from the k-points and how they are summed. The order has less symmetry than the crystal, and these directions are for one of its domains.", "In meV per magnetic atom, the energy along b less that along a is made of +0.239 from spin–orbit coupling in second variation with smearing, +0.032 from removing the smearing and −0.034 from the dipolar fields between the atoms (without a sample's shape). Half the change in each element's spin–orbit energy is Cr −0.002, Co +0.106, Ir +0.077. That splits what two elements cause together equally between them, and would add up to the first part if second order were exact.", "Orbital moments are means over a site's atoms, projected on orthogonalised (Löwdin) atomic orbitals, in second variation, and positive where parallel to the atom's spin.", "The dipolar part is summed over the spin density of the run without spin–orbit coupling. It leaves out each atom's field on itself, taking an atom to be all the points that lie nearest to it.", "In its projected form, r²SCAN sees the spin density only along the direction that is being tested, so a tilt of the spins away from that direction has no exchange field.", "The finest k-mesh has 13,230 points. The directions' energies are summed on it by tetrahedra, which have no smearing but converge more slowly with the k-mesh. The density, the spin and orbital moments and the elements' shares have a Gaussian smearing of 0.1 eV. The PAW data and the cutoff, of 627 eV, are the defaults of the DFT code.", "The remaining notes are on the crystal's structure and ground state.", "In its magnetic order, a distortion strains the crystal by up to 2.2% and shifts atoms by up to 0.02 Å, which is averaged out in the structure that is given."]}, "run_times": {"this_property": ["r²SCAN single point (8 atoms, 490 k-points, spin-polarised): 41 s on 4 vCPUs (Intel Xeon).", "NumPy and SciPy, dipolar sum over the spin density: 4 s on 4 vCPUs (Intel Xeon).", "r²SCAN single point with force-theorem magnetic anisotropy, continued from the converged state, 2 runs (8 atoms, 490 k-points, spin-polarised): 5.5 min (3,920-point k-mesh for the non-self-consistent bands) and 11 min (13,230-point k-mesh for the non-self-consistent bands) on 4 vCPUs (Intel Xeon).", "Together these used 70 vCPU-minutes."]}}